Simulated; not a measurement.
{"formula": "AgGaTe2", "space_group": "I-42d", "property": "infrared spectrum", "method": {"name": "r²SCAN+rVV10, from the harmonic vibrations at Γ and the Born charges, with the response to a field in r²SCAN", "program": "dft", "known_error": "In our tests of r²SCAN on 200 measured infrared and Raman lines of 41 crystals, half of the frequencies were within 1.6% and nine in ten within 7%, soft ones worst, but no intensity was compared with a measurement."}, "notes": ["By symmetry, the optical modes are A1 + 3B1, seen in Raman spectra alone; 3B2 + 6E, seen in both Raman and infrared spectra; and 2A2, seen in neither.", "The lines are at their harmonic, transverse frequencies. Stability away from Γ wasn't calculated. Only some are described one by one, mostly the strongest. Intensities are areas, averaged over directions and for a mole of the formula as it's written. A relative one has the largest as 100. Brackets give the direction of the field that is absorbed. Only the main shares of the kinetic energy are given. A line with no motion named may still stretch bonds.", "The values leave out spin–orbit coupling.", "The remaining notes are on the crystal's structure and ground state.", "r²SCAN+rVV10 puts Cu's and Ag's filled d levels too high, so such a compound's gap is typically 0.6 to 1.1 eV too narrow, and can close.", "With spin–orbit coupling a gap in r²SCAN+rVV10 is usually too narrow, so it needn't be nearer the real one than the gap without."], "caution": "Some of these results are doubtful; see the notes after them.", "structure": {"cell": {"a": 6.327, "c": 12.05}, "sites": [["Ag", "4a", 0, 0, 0], ["Ga", "4b", 0, 0, 0.5], ["Te", "8d", 0.2684, 0.25, 0.125]], "relaxed_in": "r²SCAN+rVV10", "starting_structure": "a measured one from the Crystallography Open Database"}, "values": {"infrared_active_lines": 9, "strongest_line_cm-1": null}, "ground_state": {"method": "r²SCAN+rVV10", "program": "dft", "energy_above_hull_meV_per_atom": 0, "magnetic_order": "none"}, "notes_on_the_results": {"notes": ["The response to a field didn't converge with the k-points. The DFT code puts the error of ε∞ at 0.69. So the spectrum's numbers are only as calculated, and none but the number of lines counts as a value.", "Of the other modes, the infrared spectrum allows those at 52 and 66 cm⁻¹, and forbids those at 57, 125, 130, 131, 143 and 204 cm⁻¹.", "The second strongest line, at 198 cm⁻¹, is 83% as strong as the strongest, so a small error could make them change places.", "The Born charges, as means over directions and each element's atoms, are 1.09 for Ag, 2.60 for Ga and −1.84 for Te.", "The highest longitudinal wave lies at 217 cm⁻¹.", "The remaining notes are on the crystal's structure and ground state.", "Learned potentials relaxed some other structures of this formula and put them higher, and DFT didn't calculate them, so one may still be lower."]}, "run_times": {"this_property": ["r²SCAN+rVV10 finite-difference Γ-point phonons with their ground state (8 atoms, 147 k-points): 3.2 min on 16 vCPUs (AMD EPYC).", "r²SCAN DFPT permittivity and Born charges with their ground state (8 atoms, 147 k-points, 320-point k-mesh for the field's response in a reduced basis): 4.3 min on 16 vCPUs (Intel Xeon).", "r²SCAN DFPT permittivity and Born charges with their ground state (8 atoms, 800 k-points, 1,920-point k-mesh for the field's response in a reduced basis): 15 min on 32 vCPUs (Intel Xeon).", "Together these used 9.8 vCPU-hours."]}}